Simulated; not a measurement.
{"formula": "Ag2HgSnTe2S2", "space_group": "C2", "property": "point defect", "of": {"defect": "La on Hg's site"}, "method": {"name": "DD-RSH-CAM supercell at one k-point, with the atoms held where r²SCAN+rVV10 left them after a search in PBEsol, and corrected for its size", "program": "VASP 6.6.1, with our DFT code for the band gap and the permittivities, and pydefect 0.10.1 for the correction", "known_error": "Seventeen donors' levels were 0.19 eV from measured ones on average, but the six deeper than 0.1 eV were 0.4 off and the worst 1.7."}, "notes": ["Those differ slightly, which adds to the error of any difference between the runs, and can by itself fail a check.", "Charges from +1 to −1 were calculated, in a supercell of 48 atoms whose images lie 11.4 Å apart. There, at one mean-value k-point, away from Γ, VASP relaxed twelve defect structures with PBEsol, and then, with r²SCAN+rVV10, the best at each charge that the defect held. A relaxation stops, often at its first step in the second functional, once it is predicted to gain under 4 meV more in the first or 8 meV in the second, and that gain is counted. One that runs out of steps may have up to 50 meV left. The size correction (after Kumagai and Oba) uses a static permittivity of 13.5 to 17.2 by axis, from our DFT code's perturbation theory with r²SCAN. That functional gives this crystal a direct gap of only 0.26 eV, so the permittivity is a rough one, from a coarse k-mesh that avoids the points of high symmetry.", "VASP then ran DD-RSH-CAM on two of the defect's structures and on the perfect cell, with the atoms held. Those are the states that were stable in r²SCAN or might become so, with any other spin that lay lowest in PBEsol but that neither of the two could hold, and the hybrid hasn't tested any other charge. The valence-band top is the perfect cell's highest level, moved by r²SCAN's step from its k-point to the true top, and the gap of 0.8 eV is DD-RSH-CAM's by our DFT code. These values leave out spin–orbit coupling, which narrows the ground state's gap by 0.07 eV. DD-RSH-CAM's share of exact exchange falls from 100% at short range to 9% at long range, which is the inverse of the crystal's electronic permittivity, and is half way between at 0.4 Å.", "Where La has a partly filled d or f shell, its levels are less sure, since its structures and spins come from semilocal functionals, and a hybrid too can misplace such a shell.", "A shallow level's depth isn't the hybrid's own, since the model takes its mass and permittivity from the study in r²SCAN.", "The remaining notes are on the crystal's structure and ground state.", "The ground state's two gaps alone don't show whether spin–orbit coupling has inverted the bands.", "r²SCAN+rVV10 puts Cu's and Ag's filled d levels too high, so such a compound's gap is typically 0.6 to 1.1 eV too narrow, and can close."], "caution": "Some of these results are doubtful; see the notes after them.", "structure": {"cell": {"a": 13.695, "b": 6.025, "c": 6.037, "beta": 115.1}, "sites": [["Ag", "4c", 0.247, 0, 0.3164], ["Hg", "2a", 0, 0.5451, 0], ["Sn", "2b", 0, 0.0584, 0.5], ["Te", "4c", 0.1405, 0.7852, 0.8666], ["S", "4c", 0.1143, 0.2687, 0.3588]], "relaxed_in": "r²SCAN+rVV10", "starting_structure": "a calculated one from the Open Quantum Materials Database"}, "values": {"host_band_gap_eV": 0.78, "stable_charges": [1, 0], "transition_levels": [{"charges": "+1/0", "above_valence_band_eV": 0.78, "below_conduction_band_eV": 0.0, "kind": "shallow donor"}]}, "ground_state": {"method": "r²SCAN+rVV10", "program": "our DFT code", "energy_above_hull_meV_per_atom": 59, "magnetic_order": "none"}, "notes_on_the_results": {"notes": ["As the Fermi level rises through the gap, the defect's charge goes from +1 to 0. (+1/0) is shallow: no deeper state of its electron was found, and a hydrogen-like model with a calculated band mass of 0.1 free-electron masses binds it by under 0.01 eV. No negative state was found to be stable in the gap.", "Counting from the valence-band top, the study from r²SCAN+rVV10's energies, in HSE06's gap of 0.7 eV, has (+1/0) shallow, under 0.01 eV from the conduction-band bottom by a hydrogen-like model.", "At a charge of +1, it has 2 S at 2.74 to 2.79 Å and 4 Te at 3.17 to 3.64 Å, where Hg had 2 S at 2.65 Å and 2 Te at 2.79 Å, and lies 1.5 Å off the site, and one Te atom has moved 0.7 Å towards the defect's site.", "In DD-RSH-CAM some of the charge is in a band at a charge of 0, so that state is left out.", "These further numbers aren't settled. A state at a charge of 0 isn't counted, since some of the charge is in a band. If it is counted, then by DD-RSH-CAM's own states, at +1 and 0, (+1/0) lies 0.68 eV inside the conduction band. The energy of so spread an electron depends on the cell. At its one k-point, the perfect crystal's lowest empty level lies 0.93 eV above the conduction-band bottom, and the electron gains up to 0.15 eV by exchange with itself.", "With so narrow a gap in r²SCAN the bands are far from parabolic, so the band mass is rough, and so is a shallow level's depth. Only the nearest neighbours are listed, so longer bonds may be left out."]}, "run_times": {"this_property": ["Our DFT code, r²SCAN DFPT permittivity and Born charges with their ground state (8 atoms, 200 k-points, 600-point k-mesh for the density and further k-points of its own for the field's response): 2.8 min on 16 vCPUs (AMD EPYC).", "Our DFT code, RPA@r²SCAN dielectric matrix at one q-point with its ground state (8 atoms, 4 k-points, 941 empty bands, 150 eV screening cutoff): 23 s on 16 vCPUs (AMD EPYC).", "Our DFT code, DD-RSH-CAM single point, 2 runs (8 atoms, 75 k-points): 97 s to 3.0 min each on 16 vCPUs.", "Our DFT code, DD-RSH-CAM's screened stand-in single point with band energies, 2 runs (8 atoms, 75 k-points): 3.3 min (bands at 2 k-points) and 3.5 min (bands at 5 k-points) on 16 vCPUs (Intel Xeon).", "Our DFT code, r²SCAN single point, 2 runs (8 atoms): 6 s (48 k-points) and 18 s (200 k-points) on 4 vCPUs (AMD EPYC).", "Our DFT code, r²SCAN single point with band energies (8 atoms, 96 k-points, bands at 194 k-points): 19 s on 16 vCPUs (AMD EPYC).", "Our DFT code, r²SCAN single point with band energies, 3 runs (8 atoms, 96 k-points): from 13 s (bands at 6 k-points) to 19 s (bands at 16 k-points) on 4 vCPUs (AMD EPYC), summing to 48 s.", "Our DFT code, HSE06 single point with band energies, 2 runs (8 atoms, 75 k-points): 2.7 min (bands at 5 k-points) and 2.9 min (bands at 2 k-points) on 16 vCPUs.", "Our DFT code, HSE06 single point (8 atoms, 75 k-points): 60 s on 16 vCPUs (AMD EPYC).", "Our DFT code, r²SCAN single point with band energies (8 atoms, 75 k-points, bands at 4 k-points): 10 s on 4 vCPUs (AMD EPYC 9R45).", "Our DFT code, r²SCAN DFPT permittivity and Born charges with their ground state (8 atoms, 48 k-points): 8.1 min on 4 vCPUs (Intel Xeon 6975P-C).", "Our DFT code, r²SCAN DFPT Γ-point phonons with their ground state (8 atoms, 48 k-points): 46 min on 4 vCPUs (AMD EPYC).", "pydefect, finite-size charge corrections, 16 runs: 2 to 4 s each on 4 vCPUs, summing to 42 s.", "Its runs, timed or not, include those on the perfect crystal, and the semilocal search for the defect's structures."]}}